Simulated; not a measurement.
{"formula": "ScNiRhPd", "space_group": "Pmmm", "property": "electric field gradients and quadrupole couplings", "method": {"name": "r²SCAN", "program": "our DFT code", "known_error": "In our tests on 74 crystals, none a known magnet or with a U, 83 quadrupole couplings lay typically 10% from the measured ones, but small ones can be far off, and in four salts with nearly degenerate d orbitals Fe's Mössbauer splittings were mostly 1.6 to 3 times too large."}, "notes": ["The gradients are for atoms at rest. Vzz is the tensor's principal value of largest size. A coupling is the size of eQVzz/h, for the isotope's tabulated quadrupole moment Q (Stone, IAEA, INDC(NDS)-0833, 2021).", "The gradient at Pd is what is left of large parts that cancel. In our repeats of gradients over 0.3 × 10²¹ V/m² that passed our other checks, our DFT code's and VASP's sizes differed by over a quarter at 3 of 36 sites of Pd and 12 of 55 of Pt.", "The gradient at Ni is less sure than the known error says. In our repeats of gradients over 0.3 × 10²¹ V/m² that passed our other checks, our DFT code's and VASP's sizes differed by over a quarter at 17 of 48 sites of Ni and 12 of 44 of Ir, against 4% of all others.", "The gradients are those of the magnetic state, whose order, uneven filling of the orbitals or slight distortion can give a site a gradient or an asymmetry that the structure's symmetry forbids. Where it makes a site's atoms differ, the largest is given. An NQR line leaves out the hyperfine field of that order, which would split it.", "The remaining notes are on the crystal's structure and ground state.", "r²SCAN can give a metal moments that are too large, or that the real one lacks, and can choose the wrong order."], "caution": "Some of these results are doubtful; see the notes after them.", "values": {"sites": {"Sc": {"Vzz_1e21_V_per_m2": 0.65, "asymmetry": 0.21, "Vzz_axis": "along c", "isotope": "45Sc", "quadrupole_coupling_size_MHz": 3.47, "highest_NQR_line_MHz": 0.739}, "Ni": {"Vzz_1e21_V_per_m2": -2.13, "asymmetry": 0.24, "isotope": "61Ni", "quadrupole_coupling_size_MHz": 8.34, "highest_NQR_line_MHz": 4.21}, "Rh": {"Vzz_1e21_V_per_m2": -6.69, "asymmetry": 0.12}, "Pd": {"Vzz_1e21_V_per_m2": -7.49, "asymmetry": 0.47, "isotope": "105Pd", "quadrupole_coupling_size_MHz": 120, "highest_NQR_line_MHz": 34.5}}}, "structure": {"cell": {"a": 3.703, "b": 3.891, "c": 4}, "sites": [["Sc", "1a", 0, 0, 0], ["Ni", "1g", 0, 0.5, 0.5], ["Rh", "1f", 0.5, 0.5, 0], ["Pd", "1d", 0.5, 0, 0.5]], "relaxed_in": "r²SCAN", "starting_structure": "a calculated one from the Alexandria database"}, "ground_state": {"method": "r²SCAN", "program": "our DFT code", "energy_above_hull_meV_per_atom": 60, "magnetic_order": "ferromagnetic"}, "notes_on_the_results": {"notes": ["At Ni, Rh and Pd, a coarser mesh of k-points may change the gradient by up to a quarter, or by 0.04 × 10²¹ V/m² where it is small."]}, "run_times": {"this_property": ["Our DFT code, r²SCAN single point with electric field gradients, 2 runs (4 atoms, spin-polarised): 97 s (6,720 k-points) and 3.2 min (16,800 k-points) on 16 vCPUs (AMD EPYC)."]}}